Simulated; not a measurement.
{"formula": "C7H10FN3O3S", "space_group": "P-1", "property": "effective masses", "method": {"name": "r²SCAN+rVV10 without spin–orbit coupling or phonons, as the bare bands' conductivity masses, averaged over each edge's carriers at 300 K", "program": "The DFT code and BoltzTraP2 26.3.1", "known_error": "We have no test on crystals of molecules or on bands as narrow as its electrons', whose masses depend strongly on the functional, and whose real carriers often hop as small polarons."}, "notes": ["A carrier's mass is the harmonic mean over directions.", "The distance to the next band is the least at one k-point, among the states within 0.1 eV of the edge.", "A density-of-states mass gives the effective density of states at 300 K, and can lie under the conductivity mass where a band isn't parabolic.", "Values are capped at 50 mₑ. A heavier mass is only rough, and the interpolation's noise can make it far too light.", "Coordinates of k are in the reciprocal axes of the conventional cell.", "The remaining notes are on the crystal's structure and ground state.", "In a crystal of molecules, the gap in r²SCAN+rVV10 was typically 35 to 45% narrower than by G₀W₀ in our tests."], "structure": {"cell": {"a": 7.139, "b": 7.233, "c": 10.871, "alpha": 73.73, "beta": 84.01, "gamma": 63.11}, "sites": [["C", "2i", 0.0201, 0.2868, 0.381], ["C", "2i", 0.2237, 0.8423, 0.9356], ["C", "2i", 0.2668, 0.7263, 0.0636], ["C", "2i", 0.3861, 0.3021, 0.9565], ["C", "2i", 0.3788, 0.8852, 0.8637], ["C", "2i", 0.4228, 0.1866, 0.0836], ["C", "2i", 0.463, 0.653, 0.1186], ["H", "2i", 0.0346, 0.0022, 0.3724], ["H", "2i", 0.0522, 0.5564, 0.3706], ["H", "2i", 0.0713, 0.8992, 0.892], ["H", "2i", 0.1466, 0.6922, 0.1206], ["H", "2i", 0.2663, 0.459, 0.621], ["H", "2i", 0.2774, 0.0043, 0.3746], ["H", "2i", 0.2696, 0.703, 0.6102], ["H", "2i", 0.288, 0.3229, 0.3706], ["H", "2i", 0.3012, 0.1527, 0.1387], ["H", "2i", 0.4999, 0.4387, 0.7824], ["O", "2i", 0.1029, 0.137, 0.6786], ["O", "2i", 0.4229, 0.8452, 0.6326], ["O", "2i", 0.4377, 0.156, 0.6676], ["N", "2i", 0.1182, 0.0828, 0.3764], ["N", "2i", 0.1288, 0.3975, 0.3745], ["N", "2i", 0.1875, 0.6213, 0.6051], ["S", "2i", 0.331, 0.0178, 0.6984], ["F", "2i", 0.1949, 0.3739, 0.9036]], "relaxed_in": "r²SCAN+rVV10", "starting_structure": "a measured one from the Crystallography Open Database"}, "values": {"electron_mass_mₑ": 16, "electron_masses_by_direction_mₑ": {"at 9° from [1−10]": 7.6, "at 24° from [110]": 33, "at 13° from c": 48}, "electron_density_of_states_mass_mₑ": 11, "effective_density_of_conduction_states_at_300_K_per_cm3": 9e+20, "conduction_bottom_at": "zone-boundary point k = (0, 0, 0.5)", "distance_to_the_next_conduction_band_eV": 0.15, "hole_mass_mₑ": 2.6, "hole_masses_by_direction_mₑ": {"at 17° from the normal to the ac plane": 1.3, "at 8° from a": 2.6, "normal to the ab plane": "over 50"}, "hole_density_of_states_mass_mₑ": 3.7, "effective_density_of_valence_states_at_300_K_per_cm3": 1.8e+20, "valence_top_at": "zone-boundary point k = (0, 0.5, 0)", "distance_to_the_next_valence_band_eV": 0.46}, "ground_state": {"method": "r²SCAN+rVV10", "program": "dft", "energy_above_hull_meV_per_atom": 178, "magnetic_order": "none"}, "notes_on_the_results": {"notes": ["Holes, whose edge lies at the zone-boundary point k = (0, 0.5, 0): 1.32 mₑ at 17° from the normal to the ac plane, 2.63 at 8° from a and 7300 normal to the ab plane, with a harmonic mean of 2.64. Their density-of-states mass, with all bands and valleys, is 3.73 mₑ. At the edge's own wavevector, the next band lies 0.60 eV lower. Among the states within 0.1 eV of the edge, that vertical distance falls to about 0.46 eV.", "The remaining notes are on the crystal's structure and ground state.", "Its volume ends 6% smaller than in the measured structure from which it began. The calculation leaves out thermal and zero-point expansion."]}, "run_times": {"this_property": ["r²SCAN+rVV10 single point with band energies, 5 runs (50 atoms, 24 k-points): from 13 s (bands at 62 k-points) to 59 s (bands at 320 k-points) on 16 vCPUs, summing to 2.7 min.", "BoltzTraP2, band interpolation and Boltzmann transport (50 atoms, 3 bands, 578 irreducible k-points): 5 s on 4 vCPUs (AMD EPYC).", "Together these used 43 vCPU-minutes."]}}